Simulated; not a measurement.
{"subject": "Ge with Zn on 0.781% of the Ge sites (3.4×10²⁰ cm⁻³)", "series": ["Dopants on 0.781% of the Ge sites of Ge (3.4×10²⁰ cm⁻³)", "Zn in Ge"], "host": {"name": "Ge", "space_group": "Fd-3m", "conventional_vectors_ang": {"a": [5.676, 0.0, 0.0], "b": [0.0, 5.676, 0.0], "c": [0.0, 0.0, 5.676]}, "about": "Its lattice was relaxed beforehand in our DFT code, with r²SCAN. Its conduction edge is taken at L, whose valleys hold nearly all of its electrons, though at this lattice most of these methods put the valley at Γ a little lower.", "conduction_edge_at": "L", "valence_edge_at": "Γ"}, "cell": {"about": "One neutral dopant in a periodic cell with the undoped lattice, so the dopants form an ordered array, all of them substitutional, with no pairs, clusters or compensating defects. It doesn't show whether so much can be dissolved, or how much of it would be active in a real sample. In particular, one neutral dopant can't form a negative DX centre by taking another's electron.", "formula": "Ge127Zn", "nearest_dopants_apart_ang": 16.1, "vectors_ang": [[0.0, 11.353, 11.353], [11.353, 0.0, 11.353], [11.353, 11.353, 0.0]]}, "structure": {"method": "r²SCAN in VASP 6.6.1 (our patched build), on a k-mesh of 3×3×3, through Γ, with our own optimiser. PBEsol first relaxed 6 starts with no symmetry in a cell of 64 atoms: the dopant on its site, with its neighbours moved out or in, with a bond broken in either of two ways, and shaken. r²SCAN then relaxed the lowest few there, each with the symmetry that it nearly had, and the best once more with no symmetry and a bond stretched. The lowest, and up to three others that might be lower at this concentration, were then relaxed in this cell. A form with less symmetry is taken only if it's lower by about 0.03 eV. In r²SCAN, a dopant whose valence differs from the replaced atom's began with a moment, and unless one is given lost it, or was lower without it. A hybrid's own relaxation, which wasn't run, might trap a carrier that this leaves free.", "site": "Ge site, beside 4 Ge", "point_group": "-43m", "keeps_the_site's_symmetry": true, "dopant's_move_ang": 0.0, "bonds_ang": ["Ge 2.393", "Ge 2.393", "Ge 2.393", "Ge 2.393"], "the_replaced_atom's_bonds_ang": ["Ge 2.458", "Ge 2.458", "Ge 2.458", "Ge 2.458"], "atoms_near_the_dopant_ang": ["Zn 0.000 0.000 0.000", "Ge -1.382 1.382 1.382", "Ge 1.382 -1.382 1.382", "Ge -1.382 -1.382 -1.382", "Ge 1.382 1.382 -1.382", "Ge 2.826 2.826 -0.029", "Ge -2.826 -2.826 -0.029", "Ge 2.826 -0.029 2.826", "Ge 0.029 -2.826 2.826", "Ge -2.826 -0.029 -2.826", "Ge 0.029 2.826 -2.826", "Ge -0.029 2.826 2.826", "Ge -2.826 0.029 2.826", "Ge -2.826 2.826 0.029", "Ge -0.029 -2.826 -2.826", "Ge 2.826 0.029 -2.826", "Ge 2.826 -2.826 0.029"]}, "lattice_strain": {"method": "r²SCAN in VASP 6.6.1 (our patched build): the doped cell's stress, less the undoped cell's and corrected for the plane waves' cutoff and the forces left on its atoms, over the host's stiffness. This is the strain that would free the cell, to first order, averaged over the dopant's orientations. It includes the free carriers' own effect. The bands below are at the undoped lattice, and the gap's further change is the undoped host's under this strain, in r²SCAN.", "known_error": "Against measured lattices, for 17 dopants in Si, Ge, diamond, GaAs, GaSb and two oxides, the median error in the strain over the dopants' density was 0.25 Å³, or 9%, with every sign right, which passed our check. In those oxides, Nb's in SrTiO₃ was 1% too large, and Sn's in In₂O₃ 37% too small. It has no layered host.", "mean_linear_strain_percent": -0.005, "linear_strain_over_the_dopants'_density_ang3": -0.16, "gap's_further_change_eV": 0.001}, "bands": {"method": "Each method is a self-consistent run in VASP 6.6.1 (our patched build) on the structure above, with a Gaussian smearing of 0.08 eV and no spin–orbit coupling. Our own script unfolds its orbitals by projecting them on the host's Bloch states. A doped cell's band edge is where most of the weight of the host's edge state has gone, so the dopant's own states may lie in the gap beyond it. Where the dopant splits degenerate states, an edge or valley is the mean of those that fold onto one k-point of the cell. Changes are from the same cell with no dopant, and an edge's own shift is against the mean potential at the cores of the host's atoms beyond the dopant's neighbours. A share on an atom is that of the weight within all the atoms' spheres. Carriers count as free where over half of their orbital (or 35%, if that gives a whole number of them) lies on the host's few states nearest the edge, or nearly all on its nearest dozen, and the edge itself holds some. Two filled orbitals that share one such state evenly count as one. The plane waves reach 430 eV, with the PAW files Ge_GW and Zn_GW. The undoped host's Fermi surface for that many carriers comes from fine k-meshes of its primitive cell, in the same method, at 0 K, and gives the rigid bands' values. The unfolded band's shift and slope at 4 pairs of k-points then give the values with the dopant, and those with the same carriers in a uniform background in its place. Those points lie away from the array's Bragg planes, on HSE06's surface for the nearest of 0.5, 1, 2 or 3 carriers in the cell. An ordered array also slows an orbital just by mixing in the host's states that it folds nearby, as a random alloy wouldn't. So the slope is divided by that which the same mixture of up to 14 of the nearest would have in the rigid bands. The Fermi level and the edges keep the array's repulsion between those states, except among nearly level ones, whose mean is taken. The optical mass is ne²/ε₀ωp², with ωp unscreened, so a measured plasma edge lies lower by about √ε∞. It has no enhancement by phonons. None of these functionals has the carriers' dynamical screening, which narrows a real doped crystal's gap, and only the hybrid has part of their exchange. The absorption edge is the lowest vertical transition that the carriers don't block, whether or not it's allowed, with no excitons or band tails. The band that holds no carriers is taken to shift as its edge does. The array folds host states near the valence edge onto each other, and the dopant's self-consistent potential mixes them. The scattering potential is the root-mean-square matrix element between those that first become nearly level, about 0.28 eV from the edge and 0.48 Å⁻¹ apart, times the cell's volume. Where a second band is nearly level at the same wavevector, the mean includes the element with it too, which may be zero by symmetry. In the Born approximation the rate of scattering between them goes as its square. It isn't a mobility, and says nothing of scattering between other states. It's left out where the dopant mixes them strongly with further levels.", "known_error": "The masses missed our check against measured plasma energies: for 10 pairs of host and dopant, HSE06's median error was 32%, and the meta-GGAs' 19 to 34%. In HSE06, Mo in In₂O₃ got no mass, and counts as a miss. P in Ge was within 1%, Sn in In₂O₃ about 10% too light, C in GaAs 45% too heavy, and Nb in SrTiO₃ 65% too light. Two labs' masses for Al in ZnO themselves differ by a factor of 1.8. The rise of the absorption edge, or of the Fermi level over the valence edge, missed our check: for 10 donors in oxides and GaN, HSE06's was always above the measured one, by a median of 0.24 eV, or 82%, and the meta-GGAs' by 0.23 to 0.29 eV. It had the right order in 39 of the 41 pairs of one lab's samples that differ by over 0.05 eV. The gap's narrowing by carriers missed our check: for Si in β-Ga₂O₃ and Zn in GaAs, HSE06 gave only about 12% of that inferred from measurements, and the meta-GGAs about 5%. In our tests on F in ZnO and Al in Si, a cutoff of 620 eV with finer grids moved the meta-GGAs' change of gap, Fermi level and mass by at most 1%. For Al in 54 atoms of Si, a finer k-mesh moved HSE06's by 3%, 1% and under 1%. The array's shape matters. For 147 dopants in two shapes of cell, scaled to one concentration, r²SCAN's change of gap differed by a median of 0.012 eV (28% of it), and for one in ten by over 0.04 eV, or more than its own size. Between two shapes of cell, for 120 donors and acceptors in r²SCAN, the dopant's effect on the Fermi level differed by a median of 0.006 eV (2% of its depth), and for one in ten by over 0.04 eV (9%). Its effect on the mass differed by under 4% of the mass for nine in ten.", "r²SCAN, a meta-GGA": {"k_mesh": "5×5×5, through Γ", "spin": "It was run without spin.", "outcome": "Each dopant gives 2 free holes to the host's valence band, or 6.8×10²⁰ cm⁻³.", "undoped_gap_eV": 0.448, "gap_change_eV": -0.086, "conduction_edge": {"shift_eV": 0.041, "weight_kept_percent": 97, "on_the_dopant_percent": 0.2, "split_between": [{"shift_eV": 0.03, "weight_percent": 74}, {"shift_eV": 0.094, "weight_percent": 19}]}, "valence_edge": {"shift_eV": 0.127, "weight_kept_percent": 89, "on_the_dopant_percent": 3.0, "split_between": [{"shift_eV": -0.495, "weight_percent": 10}, {"shift_eV": 0.127, "weight_percent": 89}]}, "next_valleys": [{"band": "conduction", "at": "Γ", "from_the_edge_when_undoped_eV": -0.061, "change_eV": 0.007}, {"band": "conduction", "at": "0.81 of the way from Γ to X", "from_the_edge_when_undoped_eV": 0.346, "change_eV": -0.002}], "free_holes": {"with_the_dopant": {"fermi_level_below_the_valence_edge_eV": 0.291, "fermi_level_below_the_conduction_edge_eV": 0.653, "optical_mass_in_electron_masses": 0.296, "unscreened_plasma_energy_eV": 1.78}, "undoped_in_a_uniform_background": {"gap_change_eV": 0.008, "fermi_level_below_the_valence_edge_eV": 0.327, "absorption_edge's_rise_eV": 0.599, "optical_mass_in_electron_masses": 0.282, "unscreened_plasma_energy_eV": 1.83}, "undoped_with_rigid_bands": {"fermi_level_below_the_valence_edge_eV": 0.328, "absorption_edge's_rise_eV": 0.602, "optical_mass_in_electron_masses": 0.282, "unscreened_plasma_energy_eV": 1.83, "states_at_the_fermi_level_per_eV_cm3": 3.4e+21}, "rigid_bands'_change_with_spin_orbit_coupling": {"fermi_level's_depth_eV": 0.091, "optical_mass_percent": 14}}, "band_at_the_fermi_surface": {"slope_over_the_undoped_band's": 0.95, "at_each_pair_of_k_points": [0.9, 0.97, 0.96, 0.96], "with_only_the_seven_nearest_put_down_to_the_array": 0.94, "with_the_array's_own_slowing": 0.75, "weight_kept_percent": 67, "on_the_dopant_percent": 4.7, "mostly_in_its_shell": "p", "on_the_replaced_atom_when_undoped_percent": 0.8}, "scattering_potential_for_holes_eV_ang3": 110.0, "notes": ["The mass with the dopant is rough, and may change much with the cell, since the band keeps only 67% of its weight at the sampled k-points.", "It's given no absorption edge with the dopant, since the conduction band wasn't followed at that transition's k-point.", "In this method the undoped conduction band has another state 0.06 eV further into the gap than the edge that is followed, and so a narrower gap than is given."]}, "TASK, a meta-GGA made for band gaps": {"k_mesh": "5×5×5, through Γ", "spin": "It was run without spin.", "outcome": "Each dopant gives 2 free holes to the host's valence band, or 6.8×10²⁰ cm⁻³.", "undoped_gap_eV": 0.786, "gap_change_eV": -0.097, "conduction_edge": {"shift_eV": 0.044, "weight_kept_percent": 97, "on_the_dopant_percent": 0.2, "split_between": [{"shift_eV": 0.034, "weight_percent": 74}, {"shift_eV": 0.095, "weight_percent": 20}]}, "valence_edge": {"shift_eV": 0.141, "weight_kept_percent": 89, "on_the_dopant_percent": 3.1, "split_between": [{"shift_eV": -0.549, "weight_percent": 10}, {"shift_eV": 0.141, "weight_percent": 89}]}, "next_valleys": [{"band": "conduction", "at": "Γ", "from_the_edge_when_undoped_eV": -0.077, "change_eV": 0.007}, {"band": "conduction", "at": "0.81 of the way from Γ to X", "from_the_edge_when_undoped_eV": 0.439, "change_eV": -0.004}], "free_holes": {"with_the_dopant": {"fermi_level_below_the_valence_edge_eV": 0.318, "fermi_level_below_the_conduction_edge_eV": 1.006, "optical_mass_in_electron_masses": 0.278, "unscreened_plasma_energy_eV": 1.84}, "undoped_in_a_uniform_background": {"gap_change_eV": 0.008, "fermi_level_below_the_valence_edge_eV": 0.36, "absorption_edge's_rise_eV": 0.639, "optical_mass_in_electron_masses": 0.263, "unscreened_plasma_energy_eV": 1.89}, "undoped_with_rigid_bands": {"fermi_level_below_the_valence_edge_eV": 0.361, "absorption_edge's_rise_eV": 0.641, "optical_mass_in_electron_masses": 0.262, "unscreened_plasma_energy_eV": 1.89, "states_at_the_fermi_level_per_eV_cm3": 3.1e+21}}, "band_at_the_fermi_surface": {"slope_over_the_undoped_band's": 0.94, "at_each_pair_of_k_points": [0.89, 0.96, 0.95, 0.95], "with_only_the_seven_nearest_put_down_to_the_array": 0.93, "with_the_array's_own_slowing": 0.74, "weight_kept_percent": 66, "on_the_dopant_percent": 5.0, "mostly_in_its_shell": "p", "on_the_replaced_atom_when_undoped_percent": 0.8}, "notes": ["The mass with the dopant is rough, and may change much with the cell, since the band keeps only 66% of its weight at the sampled k-points.", "It's given no absorption edge with the dopant, since the conduction band wasn't followed at that transition's k-point.", "In this method the undoped conduction band has another state 0.08 eV further into the gap than the edge that is followed, and so a narrower gap than is given."]}, "LAK, a meta-GGA made for gaps and bonding": {"k_mesh": "5×5×5, through Γ", "spin": "It was run without spin.", "outcome": "Each dopant gives 2 free holes to the host's valence band, or 6.8×10²⁰ cm⁻³.", "undoped_gap_eV": 0.754, "gap_change_eV": -0.104, "conduction_edge": {"shift_eV": 0.04, "weight_kept_percent": 97, "on_the_dopant_percent": 0.2, "split_between": [{"shift_eV": 0.031, "weight_percent": 86}, {"shift_eV": 0.112, "weight_percent": 11}]}, "valence_edge": {"shift_eV": 0.144, "weight_kept_percent": 87, "on_the_dopant_percent": 3.6, "split_between": [{"shift_eV": -0.461, "weight_percent": 12}, {"shift_eV": 0.144, "weight_percent": 87}]}, "next_valleys": [{"band": "conduction", "at": "Γ", "from_the_edge_when_undoped_eV": 0.032, "change_eV": 0.0}, {"band": "conduction", "at": "0.81 of the way from Γ to X", "from_the_edge_when_undoped_eV": 0.301, "change_eV": 0.0}], "free_holes": {"with_the_dopant": {"fermi_level_below_the_valence_edge_eV": 0.276, "fermi_level_below_the_conduction_edge_eV": 0.926, "optical_mass_in_electron_masses": 0.313, "unscreened_plasma_energy_eV": 1.73}, "undoped_in_a_uniform_background": {"gap_change_eV": 0.003, "fermi_level_below_the_valence_edge_eV": 0.321, "absorption_edge's_rise_eV": 0.563, "optical_mass_in_electron_masses": 0.292, "unscreened_plasma_energy_eV": 1.8}, "undoped_with_rigid_bands": {"fermi_level_below_the_valence_edge_eV": 0.322, "absorption_edge's_rise_eV": 0.571, "optical_mass_in_electron_masses": 0.291, "unscreened_plasma_energy_eV": 1.8, "states_at_the_fermi_level_per_eV_cm3": 3.5e+21}}, "band_at_the_fermi_surface": {"slope_over_the_undoped_band's": 0.93, "at_each_pair_of_k_points": [0.86, 0.96, 0.94, 0.94], "with_only_the_seven_nearest_put_down_to_the_array": 0.91, "with_the_array's_own_slowing": 0.69, "weight_kept_percent": 62, "on_the_dopant_percent": 5.7, "mostly_in_its_shell": "p", "on_the_replaced_atom_when_undoped_percent": 0.8}, "notes": ["The mass with the dopant is rough, and may change much with the cell, since the band keeps only 62% of its weight at the sampled k-points.", "It's given no absorption edge with the dopant, since the conduction band wasn't followed at that transition's k-point."]}, "no_result": {"HSE06": "It wasn't run in this cell."}, "agreement": "The methods agree on the number of free carriers. At the undoped lattice the gap narrows in r²SCAN, TASK and LAK. Against the rigid bands', the optical mass changes by no more than 8% in r²SCAN, TASK and LAK."}, "run_times": ["PBEsol relaxation of a doped cell in VASP, 6 runs (64 atoms): 160 to 478 s each on 8 vCPUs (AMD EPYC, Intel Xeon).", "r²SCAN relaxation of a doped cell in VASP, 3 runs (64 to 128 atoms): 222 to 1,352 s each on 32 vCPUs (AMD EPYC, Intel Xeon).", "r²SCAN bands of the doped cell in VASP (128 atoms): 1,927 s on 32 vCPUs (Intel Xeon).", "r²SCAN stress of the doped cell in VASP (128 atoms): 2,450 s on 32 vCPUs (Intel Xeon).", "r²SCAN stress of the undoped cell in VASP (128 atoms): 2,757 s on 32 vCPUs (Intel Xeon).", "r²SCAN bands of the undoped cell in VASP (128 atoms): 1,891 s on 32 vCPUs (Intel Xeon).", "r²SCAN bands of the undoped cell with carriers in a uniform background in VASP (128 atoms): 3,577 s on 32 vCPUs (AMD EPYC).", "TASK bands of the doped cell in VASP (128 atoms): 1,724 s on 32 vCPUs (Intel Xeon).", "TASK bands of the undoped cell in VASP (128 atoms): 1,628 s on 32 vCPUs (Intel Xeon).", "TASK bands of the undoped cell with carriers in a uniform background in VASP (128 atoms): 1,967 s on 32 vCPUs (Intel Xeon).", "LAK bands of the doped cell in VASP (128 atoms): 2,217 s on 32 vCPUs (AMD EPYC).", "LAK bands of the undoped cell in VASP (128 atoms): 2,600 s on 32 vCPUs (AMD EPYC).", "LAK bands of the undoped cell with carriers in a uniform background in VASP (128 atoms): 2,457 s on 32 vCPUs (AMD EPYC)."]}